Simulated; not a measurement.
{"formula": "Ge5Si11", "space_group": "Cm", "property": "surface energy and band edges", "of": {"face": "(1 1 2)", "terminations": ["Ge3Si5, with Ge2Si6 at 0.80 Å beneath it as cut", "Ge2Si6, with Ge3Si5 at 0.80 Å beneath it as cut"]}, "method": {"name": "r²SCAN on a slab, with HSE06 for the band edges that are marked so", "program": "dft", "known_error": "In our tests on ten faces, ionisation energies were on average 0.4 eV off in HSE06 and 0.8 in r²SCAN, and up to 1.1 and 1.7 too low (MgO), and seven faces' affinities 0.3 and 0.4 eV off on average, and up to 0.9 and 1.2; the surface energy is untested."}, "notes": ["The band edges given are the crystal's own.", "The surface stress is rough: in our test on one face of a metal, it went from 0.8 to 1.9 N/m with the mesh and the thickness.", "The cut breaks 3.8 Ge–Si (2.39 to 2.40 Å), 3.3 Si–Si (2.37 Å) and 0.5 Ge–Ge (2.42 Å) bonds per nm², for the two new faces together.", "The slab's two sides differ, so its energy and stress are their means, and any pair of numbers is in the order of the terminations.", "The slab is bare and stoichiometric. A learned potential (PET-OMat) chose its cut and starting positions, from which r²SCAN relaxed it, with its middle held. A reconstruction may have been missed."], "caution": "Some of these results are doubtful; see the notes after them.", "structure": {"cell": {"a": 27.809, "b": 3.895, "c": 13.492, "beta": 113.83}, "sites": [["Ge", "2a", 0, 0, 0], ["Ge", "2a", 0.028, 0, 0.3565], ["Ge", "2a", 0.1241, 0, 0.4375], ["Ge", "2a", 0.4036, 0, 0.1725], ["Ge", "2a", 0.528, 0, 0.6073], ["Ge", "2a", 0.6534, 0, 0.0443], ["Ge", "2a", 0.7478, 0, 0.6263], ["Ge", "2a", 0.7795, 0, 0.4808], ["Ge", "2a", 0.8702, 0, 0.0582], ["Ge", "2a", 0.9038, 0, 0.9169], ["Si", "2a", 0.0295, 0, 0.8557], ["Si", "2a", 0.1222, 0, 0.9321], ["Si", "2a", 0.1537, 0, 0.7935], ["Si", "2a", 0.1549, 0, 0.2944], ["Si", "2a", 0.2475, 0, 0.3697], ["Si", "2a", 0.2467, 0, 0.8731], ["Si", "2a", 0.279, 0, 0.2312], ["Si", "2a", 0.2797, 0, 0.7366], ["Si", "2a", 0.372, 0, 0.3137], ["Si", "2a", 0.3721, 0, 0.8071], ["Si", "2a", 0.4039, 0, 0.6694], ["Si", "2a", 0.497, 0, 0.7498], ["Si", "2a", 0.4976, 0, 0.2463], ["Si", "2a", 0.5304, 0, 0.1109], ["Si", "2a", 0.623, 0, 0.1881], ["Si", "2a", 0.6228, 0, 0.6863], ["Si", "2a", 0.6539, 0, 0.5482], ["Si", "2a", 0.7482, 0, 0.1236], ["Si", "2a", 0.7762, 0, 0.9805], ["Si", "2a", 0.8741, 0, 0.5619], ["Si", "2a", 0.9033, 0, 0.4206], ["Si", "2a", 0.9959, 0, 0.4966]], "relaxed_in": "r²SCAN", "starting_structure": "a calculated one from the Open Quantum Materials Database", "slab": {"atoms": 192, "thickness_A": 19.1, "surface_cell": {"a": 14.04, "b": 15.58, "gamma": 73.9}}}, "values": {"mean_surface_energy_J_per_m2": 1.49, "ionisation_energy_eV": [4.9, 5.06], "electron_affinity_eV": [4.19, 4.35], "ionisation_energy_hse06_eV": [5.05, 5.25], "electron_affinity_hse06_eV": [4.0, 4.21], "work_function_eV": [4.76, 4.92], "mean_tensile_surface_stress_averaged_over_directions_N_per_m": 0.4, "outer_atoms_move_out_from_slab_middle_A": [{"Si": {"least": -0.58, "greatest": -0.33}, "Ge": 0.47}, {"Si": {"least": -0.61, "greatest": 0.35}, "Ge": {"least": 0.44, "greatest": 0.55}}]}, "ground_state": {"method": "r²SCAN", "program": "dft", "energy_above_hull_meV_per_atom": 7, "magnetic_order": "none"}, "notes_on_the_results": {"notes": ["The slab has no gap, because its faces have states of their own or charge passes between them. Moments or a larger reconstruction could open a gap and lower the energy.", "Broken Ge–Si, Ge–Ge and Si–Si bonds may be left dangling, and a face that rebonds can have a far lower energy and other band edges.", "HSE06 was run on a mesh that is coarse for a slab with no gap, so its band edges are less sure.", "The remaining notes are on the crystal's structure and ground state.", "At its size, the gap in r²SCAN is typically 20 to 40% too narrow, by our tests, and can be under half the real one."]}, "run_times": {"this_property": ["The learned potential PET-OMat, first guess at the structure, which DFT may not use (32 atoms): 10 s on 4 vCPUs (Intel Xeon).", "The learned potential PET-OMat, screening and relaxations of candidate slabs, 4 runs: from 53 s (at most 128 atoms, 1 face) to 8.1 min (at most 128 atoms, 14 faces) on 16 vCPUs, summing to 13 min.", "r²SCAN single point, 35 runs: from 10 s (32 atoms, 12 k-points, cell with vacuum) to 10 min (128 atoms, 28 k-points, cell with vacuum) on 16 vCPUs, summing to 85 min.", "r²SCAN single point (32 atoms, 10 k-points, cell with vacuum): 36 s on 4 vCPUs (Intel Xeon).", "r²SCAN relaxation in a fixed cell, 14 runs (cell with vacuum): from 41 s (32 atoms, 12 k-points, 18 steps) to 11 min (192 atoms, 9 k-points, 7 steps) on 16 vCPUs, summing to 47 min.", "r²SCAN single point with band energies, 7 runs: from 15 s (32 atoms, 40 k-points, bands at 1 k-point) to 5.7 min (128 atoms, 8 k-points, bands at 17 k-points, cell with vacuum) on 16 vCPUs, summing to 17 min.", "HSE06 single point with band energies (32 atoms, 20 k-points, bands at 3 k-points): 80 s on 32 vCPUs (Intel Xeon).", "HSE06 single point, 6 runs (cell with vacuum): from 2.1 min (32 atoms, 10 k-points) to 21 min (128 atoms, 4 k-points) on 16 vCPUs, summing to 34 min.", "Together these used 53 vCPU-hours.", "These runs were for 6 cuts of its faces together."]}}